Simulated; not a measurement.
{"material": "ZrO2 with Ca on 3.12% of the cation sites and compensating vacancies on 1.56% of the O sites, as a (001) film at +2% biaxial strain", "wanted": "its permittivity, stiffness and piezoelectric constants", "series": ["Fluorite oxides with 1 Ca on cation sites and 1 anion vacancy, in a cell of 32 formula units, as a (001) film at +2% strain: the host changes", "ZrO2 with 1 X on cation sites and 1 anion vacancy, in a cell of 32 formula units, as a (001) film at +2% strain: the element X changes", "ZrO2 with 1 Ca on cation sites and 1 anion vacancy, in a cell of 32 formula units, as a (001) film: the strain changes", "ZrO2 with n Ca on cation sites and n anion vacancies, in a cell of 32 formula units, as a (001) film at +2% strain: the number n changes"], "method": "Plane-wave PAW DFT in our DFT code, at 0 K, in a neutral periodic cell of 32 formula units, Zr31CaO63, with a smooth cutoff centred at 570 eV (510 in HSE06). Structures were searched with the learned potential PET-MAD, and relaxed on the forces of r²SCAN+rVV10. The cations are in one fixed quasi-random arrangement. Vacancies and guest anions are on the lowest sites that a search of each stress-free phase found. The search for the tetragonal phase leans against forms in which Hf and Zr lose their eighth bond, so such a form can lie lower. The film is a bulk cell with no surfaces, whose plane is held at this strain from the same composition's stress-free polar phase (positive is tensile). It can stretch and shear out of that plane. The other phases are clamped to that plane, each in the lowest of the orientations that fit it best. One that wasn't found may last in an orientation that fits less well. Values in r²SCAN, PBEsol and LDA are each relaxed again in that functional, on its own lattice. Gaps are between the last filled and the first empty level on four k-points that include Γ, after a search for lower electronic states, and HSE06's are on the r²SCAN+rVV10 structures. Optical permittivities and Born charges are by perturbation theory, on k-points that our DFT code refines. The ions' harmonic response, the stiffness and the Berry phases are by finite differences on the k-point (¼, ¼, ¼).", "definitions": "Permittivities are relative and at fixed strain, stiffnesses are at fixed field, and piezoelectric constants are the proper ones. All are those of one domain, with no part from moving walls, hopping defects or a change of phase. Axes 1, 2 and 3 are x, y and z, which lie along or near each cell's a, b and c. In the polar phase a is the long axis, and c points along the polarisation as counted from the fluorite structure. The tetragonal phase has a cell like the fluorite's, and its fourfold axis is that of its largest shift, which is usually a. d33f is along the normal of the film, with the plane across it clamped. A mean is a third of the trace. Stiffnesses are the slopes of the stress in the strained state, and C13 is that of σ3. The effective polar frequency is that at which one vibration with all the Born charges' strength would give the ions' part of the permittivity. The shifts are means along axis 3, for a field or a strain along it, and linearity is tested only there. Coordinations are Hoppe's effective ones.", "known_errors": ["Mean errors of r²SCAN+rVV10 against measurements at room temperature, with marks that were set beforehand: monoclinic and polar fluorites' static permittivity, 17% on 4 values (mark 25%); bulk yttria-stabilised zirconia's static permittivity, 21% on 4 values (mark 20%) and 44% on 1 change with doping, which misses; doped tetragonal and cubic films' static permittivity, 41% on 6 values (mark 25%), which misses; yttria-stabilised zirconia's optical permittivity, 9% on 1 value (mark 10%).", "For HfO2 and its alloys alone, the sizes were off by these amounts: static permittivity −31 to +145% (8 values).", "For ZrO2 and its alloys alone, the sizes were off by these amounts: static permittivity −11 to +27% (6 values); optical permittivity +9% (1 value).", "Laboratories differ by up to about half on these permittivities. Stiffnesses, piezoelectric constants, strained films and uncompensated vacancies weren't checked against measurements.", "Against denser k-meshes, in one or two doped cells, the semilocal permittivities, stiffnesses and e33 moved by 0.2% at most, and the shears' e by under 2%, but the one k-point splits tetragonal HfO2's two equal principal values by up to 6%.", "In 16 polar cells VASP, along our DFT code's patterns of shifts, differed on average by 2.9% in the ions' part of ε33, 3.7% in e33 and 0.6% in C33.", "In 3 doped hafnias, the standard deviation between two or three quasi-random arrangements was 0 to 2% in the monoclinic phase's mean static permittivity, 1 to 5% in the polar one's, 18 to 39% in the tetragonal one's and 7 to 43% in e33.", "In 5 doped zirconias, the standard deviation between two or three quasi-random arrangements was 0 to 1% in the monoclinic phase's mean static permittivity, 1 to 10% in the polar one's, 2 to 7% in the tetragonal one's and 3 to 32% in e33."], "phases": {"polar orthorhombic (Pca2₁)": {"mean_static_permittivity": {"r²SCAN+rVV10": 27.5, "r²SCAN": 28.7, "PBEsol": 29.0, "LDA": 26.7}, "static_permittivity_normal_to_the_film": {"r²SCAN+rVV10": 29.6, "r²SCAN": 31.0, "PBEsol": 30.5, "LDA": 27.9}, "static_permittivity_11_22_33": {"r²SCAN+rVV10": [22.5, 30.5, 29.6], "r²SCAN": [22.7, 32.4, 31.0], "PBEsol": [24.0, 32.7, 30.5], "LDA": [22.6, 29.4, 27.9]}, "mean_optical_permittivity": {"r²SCAN+rVV10": 4.98, "r²SCAN": 4.95, "PBEsol": 5.43, "LDA": 5.42}, "e33_C_per_m2": {"r²SCAN+rVV10": -2.09, "r²SCAN": -1.97, "PBEsol": -2.0, "LDA": -2.15}, "e31_C_per_m2": {"r²SCAN+rVV10": -2.71, "r²SCAN": -3.17, "PBEsol": -2.61, "LDA": -1.91}, "e32_C_per_m2": {"r²SCAN+rVV10": -2.15, "r²SCAN": -2.23, "PBEsol": -2.06, "LDA": -1.85}, "e15_C_per_m2": {"r²SCAN+rVV10": -0.5, "r²SCAN": -0.59, "PBEsol": -0.52, "LDA": -0.38}, "e24_C_per_m2": {"r²SCAN+rVV10": 0.53, "r²SCAN": 0.49, "PBEsol": 0.56, "LDA": 0.59}, "d33f_pm_per_V": {"r²SCAN+rVV10": -6.21, "r²SCAN": -5.9, "PBEsol": -6.16, "LDA": -6.42}, "C11_C22_C33_GPa": {"r²SCAN+rVV10": [251, 347, 338], "r²SCAN": [211, 342, 340], "PBEsol": [247, 336, 326], "LDA": [305, 358, 335]}, "C23_C13_C12_GPa": {"r²SCAN+rVV10": [106, 75, 76], "r²SCAN": [105, 61, 59], "PBEsol": [105, 77, 78], "LDA": [113, 99, 106]}, "C44_C55_C66_GPa": {"r²SCAN+rVV10": [77, 62, 92], "r²SCAN": [74, 51, 85], "PBEsol": [72, 59, 88], "LDA": [78, 72, 100]}, "gap_eV": {"r²SCAN+rVV10": 3.85, "r²SCAN": 3.93, "PBEsol": 3.47, "LDA": 3.41, "HSE06": 4.98}, "lattice_constants_A": {"r²SCAN+rVV10": [5.378, 5.166, 5.043], "r²SCAN": [5.394, 5.177, 5.06], "PBEsol": [5.364, 5.156, 5.029], "LDA": [5.318, 5.12, 4.983]}, "what_explains_them_in_r²SCAN+rVV10": {"volume_per_cation_site_A3": 35.03, "density_g_per_cm3": 5.742, "by_element": {"Ca": {"coordination": 5.9, "bond_A": 2.323, "bader_charge_e": 1.59, "mean_born_charge_e": 2.54, "shift_against_O_pm_per_MV_per_cm": 1.12, "shift_against_O_pm_per_percent_of_strain": -2.41}, "Zr": {"coordination": 6.5, "bond_A": 2.153, "bader_charge_e": 2.69, "mean_born_charge_e": 5.34, "shift_against_O_pm_per_MV_per_cm": 1.08, "shift_against_O_pm_per_percent_of_strain": -1.43}, "O": {"coordination": 3.3, "bond_A": 2.156, "bader_charge_e": -1.35, "mean_born_charge_e": -2.67}}, "mean_stress_in_the_plane_GPa": 7.7, "anions'_mean_polar_shift_A": 0.252, "vacancies'_and_guest_anions'_sites": [{"what": "anion vacancy", "bonded_sites": ["Ca", "Zr", "Zr"], "nearest_dopant_A": 2.1}], "effective_polar_frequency_per_cm": 281, "ions'_part_of_the_permittivity_33": {"linear": 24.7, "between fields of ±1 MV/cm": 24.8}, "with_the_ions_clamped": {"e33_C_per_m2": 0.57, "C33_GPa": 397}, "ions'_part_of_e33_C_per_m2": {"linear": -2.66, "between strains of ±0.5%": -2.66}}}, "tetragonal (P4₂/nmc)": {"not_found": "It relaxed to a structure nearer to the monoclinic phase. It ended 0.09 Å rms from the pure monoclinic phase, with 0 atoms over 0.7 Å from its sites, and 11% of the way to the tetragonal phase."}, "monoclinic (P2₁/c)": {"orientation": "It has its long axis (when stress-free) in the film's plane and its twofold axis in the film's plane.", "mean_static_permittivity": {"r²SCAN+rVV10": 19.4, "r²SCAN": 19.8, "PBEsol": 20.2, "LDA": 19.0}, "static_permittivity_normal_to_the_film": {"r²SCAN+rVV10": 21.7, "r²SCAN": 22.2, "PBEsol": 22.8, "LDA": 21.4}, "static_permittivity's_principal_values": {"r²SCAN+rVV10": [16.4, 19.9, 21.8], "r²SCAN": [16.8, 20.4, 22.2], "PBEsol": [17.2, 20.8, 22.8], "LDA": [16.1, 19.5, 21.4]}, "mean_optical_permittivity": {"r²SCAN+rVV10": 4.79, "r²SCAN": 4.77, "PBEsol": 5.2, "LDA": 5.19}, "gap_eV": {"r²SCAN+rVV10": 4.1, "r²SCAN": 4.17, "PBEsol": 3.66, "LDA": 3.61, "HSE06": 5.21}, "lattice_constants_A": {"r²SCAN+rVV10": [5.378, 5.166, 5.165], "r²SCAN": [5.394, 5.177, 5.177], "PBEsol": [5.364, 5.156, 5.158], "LDA": [5.318, 5.12, 5.12]}, "what_explains_them_in_r²SCAN+rVV10": {"angles_deg": [90.1, 99.6, 90.0], "volume_per_cation_site_A3": 35.38, "density_g_per_cm3": 5.685, "by_element": {"Ca": {"coordination": 5.9, "bond_A": 2.272, "bader_charge_e": 1.57, "mean_born_charge_e": 2.55, "shift_against_O_pm_per_MV_per_cm": 0.57}, "Zr": {"coordination": 6.6, "bond_A": 2.137, "bader_charge_e": 2.68, "mean_born_charge_e": 5.27, "shift_against_O_pm_per_MV_per_cm": 0.64}, "O": {"coordination": 3.4, "bond_A": 2.142, "bader_charge_e": -1.34, "mean_born_charge_e": -2.63}}, "mean_stress_in_the_plane_GPa": -0.1, "vacancies'_and_guest_anions'_sites": [{"what": "anion vacancy", "bonded_sites": ["Ca", "Zr", "Zr"], "nearest_dopant_A": 2.1}], "effective_polar_frequency_per_cm": 347, "ions'_part_of_the_permittivity_33": {"linear": 16.8, "between fields of ±1 MV/cm": 16.8}}}}, "changes": {"from": "ZrO2 with Ca on 3.12% of the cation sites and compensating vacancies on 1.56% of the O sites, as a (001) film at 0% biaxial strain", "the polar phase's static permittivity normal to the film": {"r²SCAN+rVV10": 2.0, "r²SCAN": 2.6, "PBEsol": 2.1, "LDA": 1.1, "methods_agree_on_the_sign": "yes"}, "the polar phase's e33, in C/m²": {"r²SCAN+rVV10": -0.6, "r²SCAN": -0.68, "PBEsol": -0.62, "LDA": -0.53, "methods_agree_on_the_sign": "yes"}, "the polar phase's d33 with its plane clamped, in pm/V": {"r²SCAN+rVV10": -2.19, "r²SCAN": -2.46, "PBEsol": -2.32, "LDA": -2.06, "methods_agree_on_the_sign": "yes"}}, "r²SCAN+rVV10_structure_of_the_polar_phase": {"cell_A": [[10.757, 0.0, 0.0], [0.0, 10.332, 0.0], [0.008, 0.008, 10.086]], "fractional_positions": {"Ca": "0.9868 0.9891 0.9945", "Zr": "0.9844 0.9923 0.5002; 0.0140 0.7587 0.7521; 0.0128 0.7575 0.2478; 0.9841 0.4903 0.9957; 0.9823 0.4977 0.5044; 0.0135 0.2573 0.7480; 0.0086 0.2682 0.2687; 0.7671 0.9922 0.7499; 0.7663 0.9922 0.2477; 0.7373 0.7595 0.0023; 0.7349 0.7593 0.5000; 0.7631 0.4917 0.7512; 0.7644 0.4945 0.2480; 0.7339 0.2539 0.9995; 0.7314 0.2548 0.4997; 0.4849 0.9900 0.0010; 0.4833 0.9908 0.5014; 0.5166 0.7571 0.7505; 0.5146 0.7579 0.2516; 0.4898 0.4962 0.9984; 0.4848 0.4931 0.4980; 0.5154 0.2568 0.7490; 0.5146 0.2560 0.2503; 0.2620 0.9875 0.7551; 0.2625 0.9895 0.2535; 0.2352 0.7559 0.9997; 0.2329 0.7569 0.4996; 0.2646 0.4952 0.7463; 0.2643 0.4917 0.2469; 0.2530 0.2611 0.9898; 0.2365 0.2554 0.4993", "O": "0.8590 0.8523 0.8694; 0.8888 0.8587 0.6235; 0.8608 0.8626 0.3772; 0.8777 0.8445 0.1297; 0.9321 0.5895 0.8222; 0.8165 0.5944 0.5747; 0.9300 0.5933 0.3259; 0.8160 0.5872 0.0701; 0.8604 0.3574 0.8762; 0.8878 0.3607 0.6255; 0.8606 0.3594 0.3770; 0.8955 0.3573 0.1270; 0.9236 0.0983 0.8062; 0.8143 0.0902 0.5651; 0.9346 0.0932 0.3184; 0.8178 0.1005 0.0802; 0.6111 0.8912 0.8764; 0.6377 0.8896 0.6253; 0.6096 0.8898 0.3762; 0.6357 0.8932 0.1255; 0.6799 0.6544 0.8244; 0.5669 0.6566 0.5722; 0.6813 0.6566 0.3230; 0.5682 0.6577 0.0756; 0.6110 0.3906 0.8737; 0.6383 0.3894 0.6247; 0.6099 0.3903 0.3744; 0.6419 0.3882 0.1250; 0.6763 0.1544 0.8245; 0.5661 0.1550 0.5746; 0.6793 0.1562 0.3237; 0.5628 0.1559 0.0740; 0.3647 0.8580 0.8773; 0.3868 0.8598 0.6279; 0.3610 0.8575 0.3774; 0.3892 0.8596 0.1269; 0.4318 0.5947 0.8234; 0.3180 0.5937 0.5724; 0.4300 0.5911 0.3205; 0.3165 0.5873 0.0710; 0.3662 0.3621 0.8684; 0.3900 0.3585 0.6205; 0.3586 0.3582 0.3704; 0.3946 0.3603 0.1203; 0.4225 0.0992 0.8314; 0.3154 0.0938 0.5787; 0.4283 0.0933 0.3269; 0.3048 0.0924 0.0777; 0.1219 0.8792 0.8703; 0.1365 0.8927 0.6233; 0.1096 0.8884 0.3757; 0.1429 0.8807 0.1301; 0.1801 0.6504 0.8252; 0.0684 0.6568 0.5763; 0.1823 0.6535 0.3255; 0.0706 0.6454 0.0786; 0.1153 0.3879 0.8777; 0.1409 0.3886 0.6258; 0.1102 0.3965 0.3785; 0.1408 0.3547 0.1280; 0.1694 0.1472 0.8418; 0.0667 0.1600 0.5701; 0.1754 0.1547 0.3222"}}, "run_times": ["one phase's search with PET-MAD, and its r²SCAN+rVV10 relaxations in our DFT code, 6 runs (95 atoms): 560 to 1,906 s each on 4 vCPUs (AMD EPYC).", "one phase's r²SCAN+rVV10 relaxations in our DFT code as a clamped film, with starts and steps from PET-MAD, 3 runs (95 atoms): 204 to 218 s each on 4 vCPUs (AMD EPYC).", "r²SCAN+rVV10 relaxations and responses to fields and strains, for 2 phases, in our DFT code (95 atoms): 2,430 s on 16 vCPUs (AMD EPYC).", "the phases relaxed again in r²SCAN, in our DFT code, with steps from PET-MAD (95 atoms): 184 s on 8 vCPUs (AMD EPYC).", "r²SCAN relaxations and responses to fields and strains, for 2 phases, in our DFT code (95 atoms): 950 s on 16 vCPUs (AMD EPYC).", "the phases relaxed again in PBEsol, in our DFT code, with steps from PET-MAD (95 atoms): 129 s on 8 vCPUs (AMD EPYC).", "PBEsol relaxations and responses to fields and strains, for 2 phases, in our DFT code (95 atoms): 831 s on 16 vCPUs (AMD EPYC).", "the phases relaxed again in LDA, in our DFT code, with steps from PET-MAD (95 atoms): 137 s on 8 vCPUs (AMD EPYC).", "LDA relaxations and responses to fields and strains, for 2 phases, in our DFT code (95 atoms): 826 s on 16 vCPUs (AMD EPYC).", "HSE06 single points in our DFT code, with a search for lower electronic states (95 atoms): 23 s on one H200."]}